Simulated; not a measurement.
{"material": "amorphous SiO₂/largely crystalline HfO₂ with an oxide layer of P, at 10.9×10¹⁴ cations/cm²", "family": "thinner and thicker dipole layers between amorphous silica and largely crystalline hafnia", "design": {"dopant": "P", "codopant": null, "share": 50, "cations": 12}, "added_cations_1e14_per_cm2": {"P": 10.88}, "method": "Learned potentials made this structure. NEP89 quenched the two films, and PET-MAD relaxed them, and then, with every mass set to 25 u, melted the middle of the stack at 5000 K, held it at 3200 K for 4.5 ps, cooled it to 1400 K in 9 ps and then to 100 K, and relaxed it. r²SCAN at 500 eV (PAW, Γ point, dipole correction) then relaxed it for up to 12 steps, towards 0.12 eV/Å. Atoms tagged 0 stayed where the potentials put them, and those tagged 2 moved as one body. The undoped stacks' and crystalline oxides' values were calculated beforehand in the DFT code, with the same PAW files. A threshold shift is the vacuum step of a blank, which is the same stack with a layer of HfO₂, less this stack's. In trials with P alone, at eight cations a cell, no chain of bonds joined the silica to the hafnia in 3 of 16 cells. The shift of such a cell is that of two separate faces with the oxide between them, and not of a bonded gate stack. The blank's layer has as many cations as this one. What HSE06 adds to the blank is taken from a blank with eight. No cell was tested for whether bonds still join the silica to the hafnia.", "check_against_measurements": "At this dose the method failed its check. With La, Al and Y, mean shifts from the blank were 0.37 V off, where predicting no shift gives 0.29, though the three came out in the measured order. From the stack with no layer, which wasn't the check's zero, they were 0.20 V off. The measured values were interpolated or scaled from other doses, and the other elements and quantities are unchecked at this one. No measured shift was compared for P.", "limits": "There is no silicon channel, gate metal or fixed charge, and the layer was put at the interface by hand. The potentials have no explicit long-range electrostatics. PET-MAD's energies favour large dipoles more than r²SCAN's do, so it probably exaggerates differences between layers. The slab's free faces can set its gap. The melt's height is fixed by an assumed volume for each oxide, which the added thickness mostly repeats.", "note": "This is one small glass. Its step scatters from glass to glass by 0.6 to 1.2 V, depending on the layer, so only the mean of many is a prediction. A state's shares are as the DFT code divides it among the atoms, and another division would give other shares.", "zero_of_the_shifts": "The blank only adds HfO₂ to HfO₂, which should shift nothing, yet its vacuum step lies 0.41 ± 0.05 V from that of the stack with no layer, for an unknown cause. So the zero of these shifts is unsure by about that much, and those from the blank were mostly more negative than the measured ones.", "threshold_shift_of_all_cells_V": {"mean": -1.039, "standard_error": 0.156, "cells": 119, "mean_from_the_stack_with_no_layer": -0.634}, "r2SCAN": {"vacuum_step_hafnia_less_silica_eV": -0.651, "slab_gap_eV": 3.561, "highest_filled_state_shares": {"Si": 0.0, "O": 0.95, "Hf": 0.0, "P": 0.04}, "lowest_empty_state_shares": {"Si": 0.0, "O": 0.39, "Hf": 0.6, "P": 0.0}, "threshold_shift_V": -0.778, "largest_force_left_eV_per_angstrom": 0.063, "dopants": {"P": {"effective_coordination_number": 3.69, "oxygen_bond_angstrom": 1.527, "share_of_its_oxygens_on_Si": 0.15, "share_of_its_oxygens_on_Hf": 0.46}}, "Si_O_Si_bridges": 45, "oxygens_on_one_Si": 6, "O_O_bonds": 0}, "structure_from_the_learned_potentials": {"cell_angstrom": [10.5, 10.5, 32.0], "elements": "Si Si O O O Si O Si Si O O Si O O Si O O O O O O Si O O Si Si Si Si O O O Si O O O O Si O Si O O O O O Si O O O Si O O Si O Si O O Si O O O Si O Si O O O O O Si O Si O O O O Hf O Hf O Hf O O Hf O Hf Hf O O Hf O O O Hf O Hf O Hf O O O Hf O Hf O Hf Hf O Hf O O O O O O O O O O O O Hf O O O O Hf Hf O O Hf O O O Hf Hf Hf O Hf O O Hf O O O P O O P O O O O P O O O O O P O P O O O O O O O O P O P O P O P O O O O O P P O O P", "tags": "011011000100011110110110101111011001110111111100100100111010000011000100212111112222122221121212211111221112212111212121221212121222212221112211111111111111111111111111111111111111111111", "positions_angstrom": [[5.265, 9.789, 6.119], [7.58, 5.75, 9.199], [1.742, 6.413, 13.261], [4.364, 3.748, 6.524], [8.742, 5.382, 10.289], [2.922, 5.445, 13.762], [2.082, 4.79, 7.175], [4.171, 7.804, 8.133], [0.012, 1.104, 6.846], [4.008, 10.011, 11.713], [4.382, 6.175, 7.852], [0.307, 8.926, 5.855], [2.952, 1.602, 7.329], [9.994, 1.798, 12.988], [9.173, 8.585, 11.257], [8.222, 3.708, 12.766], [6.551, 6.16, 13.009], [5.263, 8.869, 7.497], [10.478, 3.822, 11.447], [9.57, 10.138, 11.514], [6.665, 4.502, 8.645], [3.831, 8.503, 11.194], [1.788, 2.933, 9.07], [0.81, 10.486, 5.958], [0.005, 0.335, 12.618], [8.231, 9.89, 6.092], [1.177, 7.021, 11.866], [6.49, 7.186, 11.702], [3.19, 4.578, 12.449], [1.548, 0.362, 12.231], [0.596, 0.721, 8.344], [6.948, 2.82, 12.284], [2.307, 4.484, 14.952], [3.448, 6.298, 5.484], [4.139, 8.991, 5.193], [7.682, 8.274, 11.808], [2.933, 0.668, 11.458], [6.917, 2.76, 10.643], [2.056, 1.378, 8.662], [2.301, 8.086, 11.455], [9.305, 8.259, 9.683], [9.747, 0.92, 16.087], [6.567, 6.578, 10.195], [5.558, 3.518, 12.744], [10.284, 4.897, 10.231], [3.492, 2.096, 11.869], [1.498, 8.148, 5.064], [10.365, 4.466, 8.651], [9.782, 3.37, 12.833], [6.758, 9.815, 5.433], [2.825, 8.132, 7.274], [5.902, 3.397, 9.544], [8.307, 6.558, 7.944], [2.994, 7.885, 5.667], [4.066, 8.211, 9.645], [2.722, 0.572, 9.851], [4.217, 3.523, 11.845], [8.932, 0.849, 6.483], [10.244, 7.722, 12.127], [9.318, 9.075, 5.166], [3.603, 5.219, 6.744], [0.397, 2.699, 6.736], [4.455, 2.186, 7.131], [5.073, 0.924, 6.294], [4.629, 4.002, 10.354], [0.909, 6.01, 10.61], [5.297, 2.321, 8.53], [10.45, 8.149, 7.273], [1.056, 3.74, 7.844], [4.982, 7.69, 11.948], [9.045, 8.014, 8.103], [8.076, 9.159, 7.525], [2.026, 5.614, 26.876], [10.49, 9.611, 21.3], [9.022, 5.614, 26.873], [8.718, 8.437, 21.806], [7.564, 4.647, 20.912], [3.635, 5.789, 22.771], [9.204, 6.793, 22.854], [7.088, 0.752, 22.879], [9.015, 2.805, 26.932], [2.021, 0.364, 26.882], [0.273, 1.656, 26.51], [0.277, 0.402, 24.927], [9.008, 3.113, 21.348], [9.029, 9.493, 25.413], [9.027, 0.365, 26.884], [0.272, 3.128, 25.124], [3.774, 6.904, 26.509], [5.425, 1.839, 23.016], [6.866, 7.434, 21.96], [5.524, 8.054, 26.936], [7.344, 5.661, 22.718], [5.52, 0.364, 26.869], [2.272, 8.695, 21.253], [7.282, 0.397, 24.926], [2.025, 4.242, 25.405], [8.979, 1.692, 22.821], [9.791, 10.292, 18.911], [0.222, 4.218, 21.087], [7.24, 4.253, 18.873], [5.603, 9.736, 23.275], [9.019, 4.239, 25.407], [7.26, 5.65, 24.927], [0.344, 5.501, 22.731], [3.688, 0.891, 22.934], [9.074, 3.351, 19.25], [5.517, 4.244, 25.409], [2.026, 2.806, 26.933], [3.796, 10.113, 21.448], [2.024, 8.056, 26.935], [10.484, 1.491, 20.736], [1.918, 1.768, 22.856], [5.497, 4.994, 23.209], [7.278, 8.374, 25.124], [7.063, 1.96, 20.953], [5.519, 5.612, 26.887], [9.076, 9.664, 23.375], [3.762, 0.395, 24.921], [2.052, 4.597, 23.36], [5.525, 9.486, 25.406], [5.517, 2.804, 26.933], [1.64, 6.907, 22.212], [3.775, 8.371, 25.116], [7.361, 9.872, 21.393], [3.769, 1.655, 26.503], [0.547, 3.741, 18.919], [3.771, 3.118, 25.108], [4.061, 7.577, 21.933], [7.273, 6.904, 26.511], [0.277, 8.374, 25.114], [0.278, 5.652, 24.922], [7.267, 3.124, 25.114], [0.313, 0.6, 22.856], [0.277, 6.908, 26.505], [2.026, 9.492, 25.407], [3.778, 5.648, 24.925], [5.495, 8.964, 21.254], [0.709, 1.976, 17.859], [1.912, 9.664, 23.181], [7.27, 1.658, 26.505], [9.029, 8.054, 26.936], [5.12, 4.573, 19.124], [6.457, 2.382, 18.611], [5.834, 6.548, 14.378], [6.528, 5.471, 15.368], [4.437, 7.214, 17.355], [9.885, 7.572, 16.291], [8.976, 4.308, 23.155], [5.636, 0.215, 19.744], [4.586, 2.42, 20.289], [3.609, 8.444, 19.502], [4.666, 7.822, 18.649], [7.861, 10.472, 14.684], [1.737, 10.391, 19.927], [3.685, 4.609, 21.16], [9.909, 7.768, 17.824], [1.252, 2.27, 15.427], [7.589, 5.593, 16.518], [6.974, 1.302, 12.834], [0.234, 0.106, 19.986], [9.164, 8.944, 15.967], [2.671, 3.671, 19.138], [1.59, 10.46, 16.469], [4.34, 6.026, 14.321], [8.094, 4.224, 16.886], [0.111, 5.674, 18.802], [6.024, 7.918, 14.806], [5.968, 7.928, 19.4], [0.971, 3.822, 15.38], [0.54, 4.304, 16.717], [5.981, 1.653, 19.859], [9.245, 7.33, 20.121], [10.416, 7.124, 19.189], [0.595, 7.25, 15.574], [3.999, 3.868, 19.875], [7.041, 2.354, 15.12], [10.468, 4.053, 14.198], [7.052, 6.11, 17.842], [10.279, 10.016, 14.048], [8.702, 6.549, 15.936], [6.59, 1.142, 14.421], [9.255, 10.265, 15.172], [5.341, 0.412, 14.592], [1.186, 7.74, 19.656], [0.812, 1.174, 16.584]]}, "structure_after_r2SCAN": {"cell_angstrom": [10.5, 10.5, 32.0], "elements": "Si Si O O O Si O Si Si O O Si O O Si O O O O O O Si O O Si Si Si Si O O O Si O O O O Si O Si O O O O O Si O O O Si O O Si O Si O O Si O O O Si O Si O O O O O Si O Si O O O O Hf O Hf O Hf O O Hf O Hf Hf O O Hf O O O Hf O Hf O Hf O O O Hf O Hf O Hf Hf O Hf O O O O O O O O O O O O Hf O O O O Hf Hf O O Hf O O O Hf Hf Hf O Hf O O Hf O O O P O O P O O O O P O O O O O P O P O O O O O O O O P O P O P O P O O O O O P P O O P", "tags": "011011000100011110110110101111011001110111111100100100111010000011000100212111112222122221121212211111221112212111212121221212121222212221112211111111111111111111111111111111111111111111", "positions_angstrom": [[5.265, 9.789, 6.119], [7.575, 5.75, 9.189], [1.666, 6.319, 13.29], [4.364, 3.748, 6.524], [8.718, 5.364, 10.289], [2.837, 5.334, 13.772], [2.082, 4.79, 7.175], [4.171, 7.804, 8.133], [0.012, 1.104, 6.846], [3.972, 9.96, 11.706], [4.382, 6.175, 7.852], [0.307, 8.926, 5.855], [2.952, 1.602, 7.329], [9.952, 1.693, 12.975], [9.154, 8.523, 11.254], [8.167, 3.595, 12.796], [6.48, 6.037, 12.918], [5.263, 8.869, 7.497], [10.393, 3.715, 11.408], [9.538, 10.08, 11.474], [6.665, 4.502, 8.645], [3.805, 8.452, 11.201], [1.789, 2.931, 9.068], [0.81, 10.486, 5.958], [-0.009, 0.252, 12.576], [8.231, 9.89, 6.092], [1.154, 6.946, 11.888], [6.465, 7.138, 11.68], [3.117, 4.494, 12.44], [1.518, 0.32, 12.153], [0.596, 0.721, 8.344], [6.897, 2.732, 12.273], [2.246, 4.338, 14.948], [3.448, 6.298, 5.484], [4.139, 8.991, 5.193], [7.676, 8.199, 11.822], [2.921, 0.621, 11.422], [6.901, 2.758, 10.63], [2.056, 1.378, 8.662], [2.294, 7.989, 11.47], [9.299, 8.219, 9.68], [9.667, 0.68, 15.984], [6.551, 6.591, 10.15], [5.509, 3.425, 12.743], [10.249, 4.844, 10.239], [3.471, 2.05, 11.822], [1.498, 8.148, 5.064], [10.365, 4.466, 8.651], [9.728, 3.261, 12.81], [6.758, 9.815, 5.433], [2.825, 8.132, 7.274], [5.891, 3.405, 9.544], [8.307, 6.558, 7.944], [2.994, 7.885, 5.667], [4.04, 8.201, 9.642], [2.741, 0.542, 9.813], [4.182, 3.48, 11.832], [8.932, 0.849, 6.483], [10.225, 7.663, 12.118], [9.318, 9.075, 5.166], [3.603, 5.219, 6.744], [0.397, 2.699, 6.736], [4.455, 2.186, 7.131], [5.073, 0.924, 6.294], [4.614, 4.004, 10.358], [0.89, 5.923, 10.647], [5.297, 2.321, 8.53], [10.45, 8.149, 7.273], [1.056, 3.74, 7.844], [4.972, 7.659, 11.938], [9.045, 8.014, 8.103], [8.076, 9.159, 7.525], [1.683, 5.334, 26.739], [10.113, 9.382, 21.151], [8.679, 5.334, 26.736], [8.387, 8.158, 21.687], [7.245, 4.376, 20.76], [3.306, 5.518, 22.635], [8.844, 6.528, 22.764], [6.773, 0.464, 22.74], [8.672, 2.524, 26.795], [1.678, 0.083, 26.745], [-0.07, 1.375, 26.373], [-0.066, 0.122, 24.789], [8.692, 2.848, 21.225], [8.685, 9.213, 25.276], [8.684, 0.085, 26.747], [-0.071, 2.848, 24.987], [3.431, 6.624, 26.371], [5.107, 1.552, 22.868], [6.533, 7.144, 21.798], [5.18, 7.774, 26.798], [7.003, 5.385, 22.577], [5.176, 0.083, 26.732], [1.969, 8.437, 21.128], [6.939, 0.116, 24.789], [1.682, 3.961, 25.268], [8.663, 1.419, 22.69], [9.568, 10.058, 18.724], [-0.085, 3.949, 20.978], [6.996, 4.008, 18.725], [5.277, 9.455, 23.132], [8.676, 3.959, 25.269], [6.917, 5.37, 24.789], [0.006, 5.254, 22.604], [3.373, 0.61, 22.805], [8.806, 3.125, 19.121], [5.174, 3.964, 25.272], [1.683, 2.526, 26.796], [3.494, 9.845, 21.321], [1.681, 7.776, 26.797], [10.164, 1.264, 20.582], [1.595, 1.484, 22.732], [5.158, 4.72, 23.082], [6.935, 8.094, 24.986], [6.783, 1.683, 20.827], [5.176, 5.332, 26.75], [8.727, 9.393, 23.238], [3.419, 0.114, 24.784], [1.718, 4.344, 23.212], [5.182, 9.205, 25.268], [5.173, 2.524, 26.796], [1.282, 6.641, 22.025], [3.432, 8.09, 24.978], [7.03, 9.59, 21.254], [3.426, 1.374, 26.365], [0.297, 3.496, 18.863], [3.428, 2.838, 24.97], [3.721, 7.316, 21.819], [6.93, 6.623, 26.373], [-0.066, 8.094, 24.976], [-0.065, 5.371, 24.784], [6.923, 2.844, 24.977], [-0.012, 0.337, 22.723], [-0.066, 6.628, 26.367], [1.682, 9.212, 25.27], [3.435, 5.367, 24.787], [5.17, 8.686, 21.103], [0.536, 1.752, 17.778], [1.57, 9.38, 23.033], [6.926, 1.377, 26.367], [8.686, 7.774, 26.799], [4.862, 4.34, 18.922], [6.218, 2.136, 18.479], [5.777, 6.383, 14.311], [6.414, 5.221, 15.223], [4.203, 7.01, 17.182], [9.738, 7.301, 16.223], [8.638, 4.034, 23.012], [5.325, -0.013, 19.6], [4.336, 2.215, 20.142], [3.408, 8.18, 19.382], [4.452, 7.601, 18.478], [7.885, 10.254, 14.44], [1.443, 10.17, 19.879], [3.454, 4.419, 20.979], [9.535, 7.476, 17.745], [1.151, 2.116, 15.36], [7.474, 5.339, 16.378], [6.915, 1.172, 12.688], [-0.064, -0.132, 19.859], [9.113, 8.689, 15.779], [2.419, 3.442, 19.001], [1.541, 10.31, 16.363], [4.264, 5.945, 14.257], [7.962, 3.967, 16.733], [-0.049, 5.443, 18.732], [6.055, 7.716, 14.798], [5.76, 7.708, 19.21], [0.895, 3.673, 15.347], [0.402, 4.116, 16.668], [5.706, 1.412, 19.719], [9.022, 7.018, 20.063], [10.166, 6.883, 19.087], [0.528, 6.963, 15.675], [3.755, 3.65, 19.707], [6.951, 2.062, 15.024], [10.436, 3.954, 14.14], [6.908, 5.875, 17.678], [10.329, 9.856, 13.962], [8.582, 6.292, 15.761], [6.553, 0.872, 14.257], [9.234, 10.034, 15.037], [5.335, 0.085, 14.366], [0.912, 7.594, 19.47], [0.716, 0.989, 16.498]]}, "run_times": ["melt and quench of 2 cells with the learned potential PET-MAD, 64 runs (186 atoms): 3,452 to 8,199 s each on 4 vCPUs (AMD EPYC, Intel Xeon).", "r²SCAN relaxation, 126 runs (186 atoms): 158 to 898 s each on 16 vCPUs (AMD EPYC, Intel Xeon).", "HSE06 single point, 4 runs (186 atoms): 742 to 1,096 s each on 16 vCPUs (AMD EPYC)."]}